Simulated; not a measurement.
{"formula": "SrCaPd2Sn4", "space_group": "Amm2", "property": "Bader charges", "method": {"name": "r²SCAN, with Bader's analysis of the density", "program": "our DFT code", "known_error": "In our tests on over 100 crystals, our DFT code's and VASP's mean charges of an element differed by 0.01 e in the median, and by about 0.3 e at most, in perchlorates, where our DFT code's match a calculation with all the electrons."}, "notes": ["Sites are numbered by element in the order of the structure's list, and are given only where an element's atoms differ by 0.05 e or more.", "A Bader charge is not an oxidation state: in a salt it's usually smaller, and in an alloy it also counts how the atoms share the space.", "Our own script averages the atoms' charges, and gives any maximum of the density on a bond between two like atoms of a non-metal or metalloid to those atoms.", "Electrons between the atoms, as in an electride, count as an atom's unless the density has a maximum there.", "The values leave out spin–orbit coupling."], "values": {"mean_charges_e": {"Sr": 1.35, "Ca": 1.39, "Pd": -0.98, "Sn": -0.2}, "charges_of_unlike_sites_e": {"Pd1": -0.94, "Pd2": -1.01, "Sn1": -0.23, "Sn2": -0.16}, "mean_basin_volumes_Å3": {"Sr": 19.3, "Ca": 15.2, "Pd": 23.4, "Sn": 28.2}}, "structure": {"cell": {"a": 7.526, "b": 4.461, "c": 11.567}, "sites": [["Sr", "2a", 0, 0, 0], ["Ca", "2b", 0.5, 0, 0.1305], ["Pd", "2a", 0, 0, 0.2721], ["Pd", "2b", 0.5, 0, 0.8593], ["Sn", "4c", 0.2052, 0, 0.7108], ["Sn", "4c", 0.3002, 0, 0.4163]], "relaxed_in": "r²SCAN", "starting_structure": "a calculated one from the Open Quantum Materials Database"}, "ground_state": {"method": "r²SCAN", "program": "our DFT code", "energy_above_hull_meV_per_atom": 12, "magnetic_order": "none"}, "run_times": {"this_property": ["Our DFT code, r²SCAN single point with Bader charges (8 atoms, 540 k-points): 52 s on 4 vCPUs (AMD EPYC)."]}}